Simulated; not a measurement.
{"formula": "BaSi6N8", "space_group": "Imm2", "property": "electric field gradients and quadrupole couplings", "method": {"name": "r²SCAN", "program": "dft", "known_error": "In our tests on 74 crystals, 83 quadrupole couplings of various elements lay typically 10% from the measured ones, and within 25% four times in five, though small ones can be far off."}, "notes": ["The gradients are for atoms at rest. Vzz is the tensor's principal value of largest size. A coupling is the size of eQVzz/h, for the isotope's tabulated quadrupole moment Q (Stone, IAEA, INDC(NDS)-0833, 2021). A site's number counts its element's sites in the structure's order.", "The remaining notes are on the crystal's structure and ground state.", "The gap in r²SCAN is typically 20 to 30% too narrow, by our tests."], "values": {"sites": {"Ba": {"Vzz_1e21_V_per_m2": 9.82, "asymmetry": 0.77, "isotope": "137Ba", "quadrupole_coupling_size_MHz": 56.0, "highest_NQR_line_MHz": 30.7}, "Si1": {"Vzz_1e21_V_per_m2": -2.17, "asymmetry": 0.02}, "Si2": {"Vzz_1e21_V_per_m2": -3.81, "asymmetry": 0.18}, "N1": {"Vzz_1e21_V_per_m2": 2.17, "asymmetry": 0.07, "Vzz_axis": "along b", "isotope": "14N", "quadrupole_coupling_size_MHz": 1.07, "highest_NQR_line_MHz": 0.824}, "N2": {"Vzz_1e21_V_per_m2": -3.5, "asymmetry": 0.07, "Vzz_axis": "at 84° to its shortest bond (to Si)", "isotope": "14N", "quadrupole_coupling_size_MHz": 1.73, "highest_NQR_line_MHz": 1.33}, "N3": {"Vzz_1e21_V_per_m2": -3.81, "asymmetry": 0.18, "Vzz_axis": "at 81° to its shortest bond (to Si)", "isotope": "14N", "quadrupole_coupling_size_MHz": 1.88, "highest_NQR_line_MHz": 1.5}}}, "structure": {"cell": {"a": 7.938, "b": 9.357, "c": 4.841}, "sites": [["Ba", "2a", 0, 0, 0], ["Si", "4d", 0, 0.3715, 0.4835], ["Si", "8e", 0.2011, 0.3391, 0.9884], ["N", "4c", 0.2154, 0, 0.5445], ["N", "4d", 0, 0.3176, 0.1386], ["N", "8e", 0.1794, 0.2982, 0.6371]], "relaxed_in": "r²SCAN", "starting_structure": "a calculated one from the Materials Project"}, "ground_state": {"method": "r²SCAN", "program": "dft", "energy_above_hull_meV_per_atom": 0, "magnetic_order": "none"}, "notes_on_the_results": {"notes": ["By Löwdin's projections, N1's p orbital along the axis of Vzz holds 1.42 electrons, and the two across it 1.58 each on average; N2's p orbital along the axis of Vzz holds 1.66 electrons, and the two across it 1.46 each on average; N3's p orbital along the axis of Vzz holds 1.67 electrons, and the two across it 1.46 each on average. These counts move charge from anions to cations, so they compare only between sites with like neighbours, and to about 0.03 electron. They can explain a change of tens of percent in a gradient, but no smaller one."]}, "run_times": {"this_property": ["r²SCAN single point with electric field gradients (15 atoms, 256 k-points): 18 s on 4 vCPUs (AMD EPYC).", "r²SCAN single point (15 atoms, 256 k-points): 14 s on 4 vCPUs (AMD EPYC).", "Together these used 2.1 vCPU-minutes."]}}